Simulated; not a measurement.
{"formula": "C17H18N2OS", "space_group": "P-1", "property": "orbital make-up of the electronic states", "method": {"name": "r²SCAN+rVV10, with Löwdin's projections of the states", "program": "our DFT code", "known_error": "In our tests on 61 crystals, our DFT code and VASP agreed within 0.05 eV on a centre and 1 point on a share nine times in ten, but another choice of orbitals often changes a share by 10 to 60% of itself, and typically moves a centre by 0.1 eV, or by 0.3 for an early metal's d and 0.7 for a metal's p."}, "notes": ["Our DFT code projects the states on free atoms' orbitals, made orthogonal by Löwdin's method, and our own script averages over energy, so counts and shares are approximate.", "A shell's centre is the mean energy of the middle 80% of its filled states, over all its element's atoms, and its marks are the means around their 10% and 90% points. Its count includes its share of the bonds, so a formally empty shell has one too.", "Energies are from the valence-band top, and states are counted down to −12 eV. A shell may have gaps between its marks, so its centre is a mean and needn't be a level. Weight in a distant band can pull a mark far out, and the centre too.", "The shares of the highest filled and the lowest empty state are means over any states that are degenerate with them. Those within 0.3 eV can differ, since a flatter band nearby can outweigh that state.", "The rest of the states lies in shells that aren't named, such as most elements' outer s, or in no orbital, as between the atoms.", "The remaining notes are on the crystal's structure and ground state.", "In a crystal of molecules, the gap in r²SCAN+rVV10 was typically 35 to 45% narrower than by G₀W₀ in our tests."], "caution": "Some of these results are doubtful; see the notes after them.", "structure": {"cell": {"a": 7.107, "b": 8.947, "c": 12.67, "alpha": 98.11, "beta": 107.35, "gamma": 96.71}, "sites": [["C", "2i", 0.0091, 0.0642, 0.3262], ["C", "2i", 0.0299, 0.223, 0.3289], ["C", "2i", 0.0805, 0.6875, 0.6214], ["C", "2i", 0.1315, 1.0018, 0.6301], ["C", "2i", 0.1269, 0.4759, 0.8996], ["C", "2i", 0.1614, 0.2943, 0.2715], ["C", "2i", 0.1339, 0.3328, 0.9296], ["C", "2i", 0.1406, -0.0311, 0.2837], ["C", "2i", 0.2203, 0.756, 0.5785], ["C", "2i", 0.2468, 0.9137, 0.5842], ["C", "2i", 0.2711, 0.5377, 0.8575], ["C", "2i", 0.2832, 0.2501, 0.9185], ["C", "2i", 0.2899, 0.0987, 0.956], ["C", "2i", 0.4129, 0.7792, 0.1397], ["C", "2i", 0.418, 0.4542, 0.8434], ["C", "2i", 0.4281, 0.3102, 0.8736], ["C", "2i", 0.4413, 0.5082, 0.3063], ["H", "2i", 0.0101, 0.5391, 0.909], ["H", "2i", 0.0224, 0.2833, 0.963], ["H", "2i", 0.0616, 0.5647, 0.6191], ["H", "2i", 0.1497, 0.124, 0.6311], ["H", "2i", 0.1215, 0.8543, 0.303], ["H", "2i", 0.1081, -0.0413, 0.193], ["H", "2i", 0.1627, 0.0665, 0.9841], ["H", "2i", 0.2706, 0.6497, 0.8342], ["H", "2i", 0.2897, 0.0076, 0.8885], ["H", "2i", 0.2981, 0.021, 0.3223], ["H", "2i", 0.3081, 0.6871, 0.5411], ["H", "2i", 0.3346, 0.3822, 0.151], ["H", "2i", 0.3181, 0.4382, 0.4204], ["H", "2i", 0.3055, 0.7161, 0.17], ["H", "2i", 0.3319, 0.8093, 0.0597], ["H", "2i", 0.3547, 0.969, 0.5507], ["H", "2i", 0.426, 0.1034, 0.0263], ["H", "2i", 0.4791, 0.8867, 0.1996], ["O", "2i", 0.1467, 0.2443, 0.1733], ["N", "2i", 0.297, 0.4211, 0.3357], ["N", "2i", 0.4362, 0.4757, 0.1994], ["S", "2i", 0.3915, 0.3555, 0.595]], "relaxed_in": "r²SCAN+rVV10", "starting_structure": "a measured one from the Crystallography Open Database"}, "values": {"filled_shells": {"C 2p": {"electrons_per_atom": 2.8, "centre_eV": -4.68, "lower_mark_eV": -9.0, "upper_mark_eV": -1.0}, "H 1s": {"electrons_per_atom": 0.7, "centre_eV": -5.37, "lower_mark_eV": -9.6, "upper_mark_eV": -2.9}, "O 2p": {"electrons_per_atom": 4.6, "centre_eV": -3.82, "lower_mark_eV": -7.3, "upper_mark_eV": -1.3}, "N 2p": {"electrons_per_atom": 3.6, "centre_eV": -6.16, "lower_mark_eV": -10.5, "upper_mark_eV": -1.4}, "S 3p": {"electrons_per_atom": 4.4, "centre_eV": -1.19, "lower_mark_eV": -4.7, "upper_mark_eV": 0.0}}, "shares_within_0.3_eV_of_the_valence_band_top_percent": {"S 3p": 77, "C 2p": 14, "N 2p": 3, "O 2p": 2, "H 1s": 1, "the rest": 3}, "shares_within_0.3_eV_of_the_conduction_band_bottom_percent": {"C 2p": 62, "O 2p": 14, "S 3p": 9, "N 2p": 8, "H 1s": 2, "the rest": 5}, "shares_of_the_highest_filled_state_percent": {"S 3p": 82, "C 2p": 11, "N 2p": 3, "H 1s": 1, "O 2p": 1, "the rest": 2}, "shares_of_the_lowest_empty_state_percent": {"C 2p": 63, "O 2p": 13, "N 2p": 8, "S 3p": 8, "H 1s": 2, "the rest": 5}}, "ground_state": {"method": "r²SCAN+rVV10", "program": "our DFT code", "energy_above_hull_meV_per_atom": 147, "magnetic_order": "none"}, "notes_on_the_results": {"notes": ["What a shell has below the lowest energy that is counted, as in the 2s bands of N, O and F, is left out, so its count can be short. That limit may run through a band here, so the marks and centres of N 2p may depend on it.", "The remaining notes are on the crystal's structure and ground state.", "The crystal's relaxation moved far from the starting structure.", "Its volume ends 7% smaller than in the measured structure from which it began. The calculation leaves out thermal and zero-point expansion."]}, "run_times": {"this_property": ["Our DFT code, r²SCAN+rVV10 single point with density of states (78 atoms, 36 k-points, 280-point k-mesh for the density of states): 7.5 min on 16 vCPUs (Intel Xeon)."]}}